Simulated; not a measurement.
{"formula": "Ti2Ga", "space_group": "P6_3/mmc", "property": "a calculation that gave no result", "of": "relaxed structure and ground state", "method": {"name": "r²SCAN-L", "program": "VASP 6.6.1", "in_general": "The crystal is relaxed with density functional theory in VASP, a plane-wave PAW code, using r²SCAN-L, a meta-GGA functional that takes the density's Laplacian in place of the orbitals' kinetic energy, with spin. DFT starts from a learned potential's guess (PET-MAD or PET-OMat) where that lies near the starting structure, and from the starting structure too where the guess goes far. A few collinear magnetic orders are tried wherever a moment survives, and the relaxation keeps the starting symmetry unless such an order lowers it. All this is at 0 K, for perfectly ordered crystals, without zero-point energy, spin–orbit coupling, a Hubbard U or long-range dispersion forces. VASP gives the energies, forces and stresses, and our own optimiser moves the atoms and the cell, with the stress corrected for the finite cutoff. With moments it converges badly in VASP at these settings. In our tests on 16 small magnets a tenth of its runs failed, and only four crystals had a result after four or more hours on 16 CPUs. Four elements that it doesn't take here converged in it to energies that seem too low by over 0.1 eV per atom, and a compound could do the same."}, "notes": ["Its times may leave out other runs that it had begun."], "structure": {"relaxed_in": null, "starting_structure": "a measured one from the Crystallography Open Database", "before_relaxation": {"space_group": "P6_3/mmc", "cell": {"a": 4.51, "c": 5.5}, "sites": [["Ti", "2a", 0, 0, 0], ["Ti", "2c", "1/3", "2/3", 0.25], ["Ga", "2d", "1/3", "2/3", 0.75]]}}, "notes_on_the_results": {"notes": ["The electrons settled in another state when the bands were calculated."]}, "run_times": {"this_calculation": ["VASP, r²SCAN-L single point, 9 runs: from 1.9 min (6 atoms, 294 k-points, light settings) to 26 min (6 atoms, 294 k-points, spin-polarised, light settings) on 4 vCPUs, summing to 2.1 h.", "VASP, r²SCAN-L single point, 7 runs (spin-polarised): from 22 min (6 atoms, 800 k-points) to 97 min (12 atoms, 144 k-points, light settings) on 16 vCPUs (AMD EPYC), summing to 6.6 h.", "The learned potential PET-OMat, finite-difference Hessian to precondition DFT's relaxation, 7 runs: from 7 s (6 atoms) to 14 s (12 atoms) on 4 vCPUs, summing to 72 s.", "VASP, r²SCAN-L relaxation, 4 runs: from 3.4 min (6 atoms, 294 k-points, 3 steps) to 3.6 h (12 atoms, 96 k-points, spin-polarised, 5 steps) on 16 vCPUs (AMD EPYC), summing to 6.6 h.", "VASP, r²SCAN-L relaxation, 2 runs (12 atoms, 400 k-points, spin-polarised): 80 min (3 steps) and 3.7 h (4 steps) on 32 vCPUs (AMD EPYC).", "VASP, r²SCAN-L single point, with its SCF unconverged, 2 runs (6 atoms, 294 k-points, spin-polarised, light settings): 55 to 95 min each on 4 vCPUs.", "VASP, r²SCAN-L single point, with its SCF unconverged, 4 runs (spin-polarised): from 54 min to 1.8 h (both of those: 12 atoms, 144 k-points, light settings) on 16 vCPUs (AMD EPYC), summing to 4.6 h.", "VASP, check of an input that wasn't run, unfinished: 2 s on 4 vCPUs (AMD EPYC).", "VASP, check of an input that wasn't run, unfinished, 5 runs: 1 to 3 s each on 16 vCPUs, summing to 11 s.", "VASP, check of an input that wasn't run, unfinished, 2 runs: 2 to 3 s each on 32 vCPUs (AMD EPYC).", "VASP, r²SCAN-L relaxation, with its SCF unconverged, 4 runs (spin-polarised): from 61 min (6 atoms, 288 k-points) to 2.8 h (12 atoms, 96 k-points) on 16 vCPUs (AMD EPYC), summing to 6.8 h.", "VASP, r²SCAN-L relaxation, with its SCF unconverged, 2 runs (12 atoms, 400 k-points, spin-polarised): 3.0 to 4.8 h each on 32 vCPUs.", "VASP, r²SCAN-L single point with band energies (12 atoms, 400 k-points, bands at 138 k-points, spin-polarised): 64 min on 32 vCPUs (Intel Xeon).", "Together these used 855 vCPU-hours."]}}